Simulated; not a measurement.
{"material": "amorphous Ge₁₃Se₅₅Te₃₂", "nominal_atomic_percent": {"Ge": 13.0, "Se": 55.0, "Te": 32.0}, "how_its_cells_were_made": "A learned potential (a NEP) cooled 6 melts of about 100 atoms (starting temperature 1200 K) at 0.7 K/ps, under 0.3 GPa, and another, PET-MAD, annealed them. VASP, in r²SCAN+rVV10 without spin, then relaxed each glass's atoms and volume at 0 K. The melts were cooled under a load, which was chosen to bring six trial glasses near their measured densities. So fast a quench leaves more disorder than a real glass has, and the composition may really crystallise or unmix.", "cell": "Number 2 of 6. One cell's values scatter about the glass's.", "atoms_in_the_cell": {"Ge": 13, "Se": 55, "Te": 32}, "structure": {"method": "A learned potential's quench, last relaxed in r²SCAN+rVV10 by our DFT code.", "cubic_cell_side_angstrom": 14.725, "positions_angstrom": {"Ge": [[6.97, 0.4, 6.66], [2.76, 6.54, 0.81], [8.15, 2.86, 8.22], [0.11, 5.44, 13.16], [0.65, 11.39, 7.71], [12.56, 11.21, 10.1], [7.36, 5.03, 11.05], [2.64, 9.15, 8.26], [0.73, 0.78, 1.75], [4.11, 6.76, 3.93], [5.32, 8.13, 10.42], [6.05, 11.84, 10.58], [6.16, 9.93, 7.42]], "Se": [[7.75, 6.71, 2.15], [5.69, 12.11, 8.26], [0.47, 14.37, 14.35], [8.12, 4.99, 0.57], [3.24, 7.29, 9.6], [2.37, 14.44, 3.04], [1.21, 12.27, 0.45], [4.7, 0.18, 6.28], [4.4, 5.34, 2.04], [6.57, 4.54, 8.85], [9.28, 9.35, 12.33], [4.11, 9.39, 6.39], [13.58, 3.41, 13.92], [11.09, 3.16, 2.53], [13.82, 9.42, 10.93], [9.45, 5.99, 10.53], [6.6, 0.28, 3.29], [13.28, 0.6, 2.75], [7.61, 0.67, 8.96], [13.42, 12.58, 8.32], [5.84, 6.25, 5.52], [5.87, 6.54, 12.13], [2.03, 6.28, 4.93], [4.79, 10.1, 11.65], [1.06, 3.11, 1.62], [5.23, 13.83, 11.58], [9.24, 11.85, 8.92], [14.2, 7.21, 14.72], [2.5, 5.34, 13.52], [0.68, 6.61, 1.98], [5.16, 4.03, 5.7], [8.46, 13.52, 5.64], [8.36, 12.2, 11.07], [7.58, 3.17, 12.5], [13.3, 10.44, 4.94], [7.74, 9.82, 5.66], [2.27, 11.18, 9.46], [4.84, 12.33, 0.52], [13.6, 1.84, 6.72], [10.77, 0.53, 14.39], [5.27, 3.43, 13.26], [7.91, 2.51, 5.87], [3.71, 8.71, 0.5], [7.13, 8.36, 8.92], [12.63, 10.28, 13.89], [2.71, 14.51, 8.69], [0.56, 9.09, 7.11], [14.57, 5.94, 10.97], [11.76, 12.76, 11.73], [10.66, 10.0, 9.21], [1.38, 12.91, 6.02], [10.44, 3.49, 8.41], [12.94, 1.65, 10.83], [2.44, 3.42, 10.36], [14.07, 5.99, 7.27]], "Te": [[3.91, 9.22, 3.01], [8.61, 0.3, 1.48], [2.25, 1.63, 12.15], [12.24, 6.93, 8.75], [4.74, 1.34, 14.54], [11.43, 12.18, 5.14], [6.93, 11.88, 4.42], [10.95, 1.84, 6.44], [12.76, 10.14, 1.69], [2.69, 4.24, 6.69], [7.55, 9.41, 14.27], [2.3, 1.79, 4.96], [12.41, 13.76, 0.77], [12.16, 5.1, 1.3], [10.25, 7.03, 12.72], [8.46, 3.13, 2.31], [0.88, 14.63, 10.45], [10.35, 7.61, 6.79], [14.27, 3.68, 8.35], [0.46, 11.82, 3.87], [11.71, 7.11, 3.35], [11.7, 3.49, 12.2], [0.29, 10.79, 12.87], [14.7, 2.97, 4.03], [10.55, 5.39, 5.17], [3.38, 12.92, 13.06], [5.21, 2.19, 2.42], [11.18, 14.69, 10.15], [3.89, 2.11, 8.65], [9.57, 8.43, 1.73], [10.63, 12.05, 2.46], [7.23, 12.22, 14.58]]}}, "density": {"method": "The volume that VASP's r²SCAN+rVV10 gave after the learned potential's quench.", "known_error": "It was about 4% under the measured density in 32 chalcogenide glasses and films.", "g_per_cm3": 4.87}, "thermal_conductivity": {"method": "Calculated by the harmonic theory of Allen and Feldman, in r²SCAN+rVV10 without spin, by our plane-wave PAW DFT code. That relaxed the cell's atoms again at its volume, to 0.003 eV/Å, and found its force constants by perturbation theory, at 300 eV and Γ. They were interpolated to 4×4×4 wavevectors. The long-ranged forces of the Born charges are left out in this cell, where the filled and empty levels at that k-point, which may be a defect's, lie within 0.5 eV, and the levels there are smeared by 0.05 eV. A mode's diffusivity sums its couplings to the others by the heat flux, and we gave that sum's delta function a Gaussian's standard deviation of 0.33 meV, which is four spacings of the lower half of the modes. The modes have Bose–Einstein statistics, and the structure is frozen at every temperature. Anharmonicity, the long free paths of sound waves, any electrons' heat and a film's interfaces are left out.", "known_error": "It usually reads low, and it failed its check on changes. For about 35 chalcogenide glasses and films at room temperature, it gave a median of about 0.75 of the measured value, and 0.6 to 1.15 for eight in ten. Most bulk selenides read about 0.7, as did Ge₂Sb₂Te₅, the best-measured film, while one laboratory's films and two Te-rich glasses mostly read high. It followed the changes among bulk Ge–Ga–Se glasses, but among like tellurides it did worse than assuming none. Other temperatures are unchecked, and many such glasses soften or crystallise below 600 K.", "cautions": ["Some of these results are doubtful; see the notes after them."], "at_300_k_w_per_m_k": 0.129, "along_x_y_and_z_at_300_k_w_per_m_k": [0.138, 0.12, 0.128], "by_temperature_w_per_m_k": {"100 K": 0.121, "150 K": 0.126, "200 K": 0.127, "250 K": 0.128, "300 K": 0.129, "400 K": 0.129, "500 K": 0.13, "600 K": 0.13}, "notes_on_the_results": {"cautions": ["In this cell, some interpolated modes away from Γ are imaginary, and are left out."]}}, "run_times": ["r²SCAN+rVV10 relaxation, perturbation theory and Allen–Feldman sums in our DFT code (100 atoms): 853 s on 16 vCPUs (AMD EPYC)."]}